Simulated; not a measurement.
{"formula": "Sc5CP2", "space_group": "Pbam", "property": "relaxed structure and formation energy", "method": {"name": "r²SCAN", "program": "dft", "known_error": "On compounds other than oxides and halides in our tests, it missed measured formation enthalpies by 0.06 eV per atom and volumes by 1.6% on average. Its competing phases and elements may have used any of our builds. Put on one zero, their energies agreed within 0.13 meV per atom in nine of ten, but about one magnetic run in fifty ended in another state."}, "notes": ["A learned potential took the relaxation's first steps, and DFT finished it. No distortion of lower symmetry was looked for, except any that an order of spins or orbitals brings, so the crystal may be unstable against one.", "The hull is built from a list of measured and predicted phases of these elements, in the same method. Most of those were relaxed by a learned potential and then loosely by DFT, which in a few left the potential's cell as it was.", "In our tests the cohesive energies of 22 transition metals missed by 0.4 eV per atom on average, and a compound carries its elements' errors in proportion.", "The states at the Fermi level are averaged over about 0.1 eV.", "A label such as Sc1 counts that element's sites, in the structure's order.", "Our list of phases has no other structure of this formula, so none was compared."], "structure": {"cell": {"a": 7.172, "b": 10.354, "c": 3.682}, "sites": [["Sc", "2a", 0, 0, 0], ["Sc", "4g", 0.1299, 0.3049, 0], ["Sc", "4h", 0.1816, 0.5634, 0.5], ["C", "2c", 0, 0.5, 0], ["P", "4h", 0.0833, 0.826, 0.5]], "relaxed_in": "r²SCAN", "before_relaxation": {"source": "a calculated one from the Alexandria database", "space_group": "Pbam", "cell": {"a": 7.17, "b": 10.387, "c": 3.68}, "sites": [["Sc", "2a", 0, 0, 0], ["Sc", "4g", 0.1314, 0.3051, 0], ["Sc", "4h", 0.1823, 0.5635, 0.5], ["C", "2c", 0, 0.5, 0], ["P", "4h", 0.0814, 0.825, 0.5]]}}, "values": {"formation_energy_eV_per_atom": -1.084, "energy_above_hull_meV_per_atom": 24, "cohesive_energy_eV_per_atom": 5.4, "band_gap_eV": 0.0, "states_at_fermi_level_per_eV_per_atom": 0.58, "unenhanced_sommerfeld_coefficient_mJ_per_K2_per_mol_of_atoms": 1.36, "density_g_per_cm3": 3.63, "volume_Å3_per_atom": 17.09, "magnetic_order": "none", "dimensions_of_bonding": 3, "is_polar": false, "nearest_neighbours_Å": {"Sc–C": 2.22, "Sc–P": 2.64}, "neighbours": {"Sc1": "4 P at 2.64 Å and 10 Sc at 3.01 to 3.68 Å", "Sc2": "1 C at 2.22 Å, 4 P (2 at 2.75 and 2 at 2.77 Å) and 12 Sc at 3.20 to 3.76 Å", "Sc3": "2 C at 2.35 Å (103° apart), 3 P (1 at 2.81, 1 at 2.98 and 1 at 3.10 Å) and 11 Sc at 2.92 to 3.68 Å", "C": "6 Sc (2 at 2.22 and 4 at 2.35 Å)", "P": "9 Sc at 2.64 to 3.10 Å"}, "lowest_mixture_of_other_formulas": [{"formula": "Sc3CP", "space_group": "Cmcm", "share_of_atoms": 0.417, "formation_energy_eV_per_atom": -1.055, "structure_is_from": "OQMD"}, {"formula": "Sc6CP2", "space_group": "P2_1/c", "share_of_atoms": 0.375, "formation_energy_eV_per_atom": -0.99, "structure_is_from": "Alexandria"}, {"formula": "Sc3P2", "space_group": "Pnma", "share_of_atoms": 0.208, "formation_energy_eV_per_atom": -1.425, "structure_is_from": "the Materials Project"}], "energy_above_that_mixture_meV_per_atom": 24}, "notes_on_the_results": {"notes": ["Through its 4 P, Sc1 shares edges with 10 Sc, and corners with 12 Sc (Sc–P–Sc 133 to 136°). Through its 1 C and 4 P, Sc2 shares edges with 12 Sc, and corners with 13 Sc (Sc–C/P–Sc 133 to 180°). Through its 2 C and 3 P, Sc3 shares edges with 10 Sc, and corners with 14 Sc (Sc–C/P–Sc 103 to 180°).", "The formation energy is relative to hcp Sc (ferromagnetic in r²SCAN, unlike the real metal; the moments lower that metal by about 40 meV per Sc atom), graphite and black P (measured enthalpies usually start from red P or else from white P, which lies higher).", "No lower state came from starting with parallel or opposed spins."]}, "run_times": {"relaxation_and_ground_state": ["The learned potential PET-MAD, first guess at the structure, which DFT may not use (16 atoms): 20 s on 4 vCPUs (AMD EPYC).", "r²SCAN single point, 3 runs (16 atoms): from 15 s (144 k-points, light settings) to 31 s (40 k-points, spin-polarised) on 4 vCPUs (AMD EPYC), summing to 62 s.", "r²SCAN single point, 10 runs: from 10 s (16 atoms, 120 k-points, spin-polarised, light settings) to 37 s (32 atoms, 60 k-points, spin-polarised, light settings) on 16 vCPUs (AMD EPYC), summing to 2.9 min.", "r²SCAN relaxation (16 atoms, 144 k-points, 7 steps): 15 s on 16 vCPUs (AMD EPYC).", "r²SCAN single point with band energies (16 atoms, 168 k-points, bands at 174 k-points): 15 s on 16 vCPUs (AMD EPYC).", "Together these used 60 vCPU-minutes."]}}